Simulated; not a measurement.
{"formula": "AgInS2", "space_group": "R-3m", "property": "doping limits", "method": {"name": "r²SCAN supercells of the charged native defects, at one k-point, corrected for their size, and set against HSE06's band edges", "program": "VASP 6.6.1, with our DFT code for the band edges and the permittivity, and pydefect 0.10.1 for the correction", "known_error": "Where two crystals' limits differed by 0.75 eV or more, the one with the lower value had reached the higher measured carrier density in 26 of 26 p-type pairs, mostly against three oxides, and 36 of 47 n-type ones, and in wide gaps the limits can be too hopeful by 0.7 eV or more."}, "notes": ["A limit is the Fermi level at which the first of these native defects costs nothing, and says nothing of whether a dopant dissolves or is shallow.", "The remaining notes are on the crystal's structure and ground state.", "The measured crystal that matches it was made under high pressure, and may be only metastable at normal pressure.", "A real form can lie above another if it is made at high pressure or temperature. DFT can also misrank two forms, as r²SCAN puts rutile above anatase, and hcp Co above bcc.", "r²SCAN puts Cu's and Ag's filled d levels too high, so such a compound's gap is typically 0.6 to 1.1 eV too narrow, and can close."], "structure": {"cell": {"a": 3.787, "c": 19.266}, "sites": [["Ag", "3a", 0, 0, 0], ["In", "3b", 0, 0, 0.5], ["S", "6c", 0, 0, 0.2442]], "relaxed_in": "r²SCAN", "starting_structure": "a calculated one from the Materials Project"}, "values": {"host_band_gap_eV": 0.91, "p_type_limit_above_valence_band_eV": 0.37, "n_type_limit_below_conduction_band_eV": 0.02, "growth_for_these_limits": "the best for each doping"}, "ground_state": {"method": "r²SCAN", "program": "our DFT code", "energy_above_hull_meV_per_atom": 44, "magnetic_order": "none"}, "notes_on_the_results": {"notes": ["The limits are from vacancies of Ag, In and S; interstitial Ag, In and S; the antisites S on Ag, S on In, Ag on S, In on S, In on Ag and Ag on In. Net charges are in brackets, with any spin. With its electrons paired, each is taken at its usual charges, or, if it has none, at growing charges of both signs, up to one that is too great for it, and beyond 4 only as far as its ions' full charges lead. Unpaired electrons are tried where one of those states has a level for them. A listed state needn't be the defect's stable one anywhere in the gap, and at a high charge may include carriers that the host traps beside it. The supercell has 48 atoms, and its images lie 10.2 Å apart. There, at one mean-value k-point, away from Γ, VASP relaxed 41 defect structures with PBEsol, and then, with r²SCAN, each defect's best at each charge that it held. A relaxation stops, often at its first step in the second functional, once it is predicted to gain under 4 meV more in the first or 8 meV in the second, and that gain is counted. One that runs out of steps may have up to 50 meV left. The size correction (after Kumagai and Oba) uses a static permittivity of 17 to 28 by axis. Across a direct gap of only 0.43 eV that permittivity may be too large, and so the correction too small.", "Aligned by the mean electrostatic potential, HSE06's valence-band top lies 0.45 eV below r²SCAN's, and its conduction-band bottom 0.07 eV above r²SCAN's, whose gap is 0.38 eV with the supercell's settings. The chemical potentials are bounded by the crystal's competing phases, calculated in our DFT code with r²SCAN at 0 K. Any lower form of its own formula is ignored. These energies put the crystal 13 meV per atom above its competing phases of other formulas, which is within the functional's error, so it is taken as level with them, which narrows the chemical potentials' range or fixes them.", "p-type limit: 0.37 eV, counted from the valence-band top into the gap. With the Fermi level there, In on Ag (2+) costs nothing. This is with chemical potentials, counted from the elements at 0 K, of −0.17 eV for Ag, −1.94 eV for In and −0.04 eV for S, in equilibrium with solid Ag₂S from the Materials Project, solid AgIn₅S₈ from the Materials Project and solid AgS₂ (structure by analogy). The limit depends on how stable solid AgS₂ really is, for which only a predicted structure was used.", "In that growth, with the Fermi level at the valence-band top, the formation energies, in the order in which the donors would pin it, are −0.73 eV for In on Ag (2+), 0.04 eV for interstitial Ag (+), 0.24 eV for the S vacancy (2+), 0.45 eV for interstitial In (3+), 1.34 eV for In on S (3+), 1.67 eV for Ag on S (3+), 1.54 eV for Ag on S (2+, spin 1/2), 0.83 eV for S on Ag (+), 1.02 eV for S on In (+), 1.42 eV for Ag on S (+), 2.11 eV for interstitial In (+) and 3.33 eV for In on S (+). Where a defect costs more at a greater charge, by these energies it never takes that charge with the Fermi level in the gap. In on Ag (2+) has 6 S at 2.65 to 2.68 Å, where Ag had 6 S at 2.78 Å.", "n-type limit: 0.02 eV, counted from the conduction-band bottom into the gap. With the Fermi level there, the Ag vacancy (−) costs nothing. By HSE06's edges that is too near the edge to tell whether n-type doping is hindered. This is with chemical potentials, counted from the elements at 0 K, of 0.00 eV for Ag, −1.43 eV for In and −0.37 eV for S, in equilibrium with elemental Ag, solid Ag₂S from the Materials Project and solid AgIn₅S₈ from the Materials Project.", "In that growth, with the Fermi level at the conduction-band bottom, the formation energies, in the order in which the acceptors would pin it, are −0.02 eV for the Ag vacancy (−), 0.62 eV for Ag on In (2−), 1.24 eV for the In vacancy (3−) and 1.15 eV for Ag on In (−, spin 1/2). Around the Ag vacancy (−), its 6 nearest S (at first 2.78 Å away) move about 0.05 Å outwards.", "S on Ag (3+), S on Ag (2+), S on In (3+), S on In (2+), In on S (5+) and In on S (4+) are left out, since each doesn't hold that charge here, and takes electrons from the valence band or from distant atoms. Interstitial In (2+), In on S (2+), the S vacancy (2−), the S vacancy (−), interstitial S (2−), interstitial S (−), Ag on S (−) and In on S (−) are left out, since each doesn't hold that charge here, and gives electrons to the conduction band or to distant atoms. Whether a defect holds a charge was tested only in PBEsol or r²SCAN, so a state that is left out might be held with the Fermi level between r²SCAN's band edge and HSE06's. Both limits lie beyond r²SCAN's own band edges, so such a state could pin the Fermi level sooner. A hole or an electron in a wide orbital that is made of a band's own states is taken to move with that band's edge from r²SCAN to HSE06. The formation energies above include that change, which is 0.91 eV for Ag on S (3+), 0.45 eV for Ag on S (2+, spin 1/2), 0.14 eV for In on S (+) and 0.45 eV for Ag on In (−, spin 1/2).", "The remaining notes are on the crystal's structure and ground state.", "The crystal lies 44 meV per atom above another structure of this formula, a measured one (COD 1509402) in space group I-42d."]}, "run_times": {"this_property": ["Our DFT code, r²SCAN single point (4 atoms, 108 k-points): 2 s on 4 vCPUs (AMD EPYC).", "Our DFT code, HSE06 single point with band energies (4 atoms, 196 k-points, bands at 2 k-points): 20 s on 16 vCPUs (AMD EPYC).", "Our DFT code, HSE06 single point (4 atoms, 196 k-points): 10 s on 16 vCPUs (AMD EPYC).", "Our DFT code, r²SCAN single point with band energies (4 atoms, 256 k-points, bands at 4 k-points): 3 s on 4 vCPUs (AMD EPYC).", "Our DFT code, r²SCAN DFPT Γ-point phonons, permittivity and Born charges with their ground state (4 atoms, 500 k-points, 2,916-point k-mesh for the density and further k-points of its own for the field's response): 32 s on 16 vCPUs (AMD EPYC).", "pydefect, finite-size charge corrections, 57 runs: 2 to 3 s each on 4 vCPUs, summing to 2.2 min.", "Its runs, timed or not, include those on the perfect crystal, and any on an element, but not those behind its hull of competing phases."]}}